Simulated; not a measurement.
{"material": "amorphous SiO₂/largely crystalline HfO₂ with an oxide layer of 75% Ti and 25% Y", "family": "dipole layers between amorphous silica and largely crystalline hafnia", "design": {"dopant": "Ti", "codopant": "Y", "share": 25}, "added_cations_1e14_per_cm2": {"Ti": 5.44, "Y": 1.81}, "method": "Learned potentials made this structure. NEP89 quenched the two films, and PET-MAD relaxed them, and then, with every mass set to 25 u, melted the middle of the stack at 5000 K, held it at 3200 K for 4.5 ps, cooled it to 1400 K in 9 ps and then to 100 K, and relaxed it. r²SCAN at 500 eV (PAW, Γ point, dipole correction) then relaxed it for up to 12 steps, towards 0.12 eV/Å. Atoms tagged 0 stayed where the potentials put them, and those tagged 2 moved as one body. The undoped stacks' and crystalline oxides' values were calculated beforehand in the DFT code, with the same PAW files. A threshold shift is the vacuum step of a blank, which is the same stack with a layer of HfO₂, less this stack's.", "check_against_measurements": "This method missed its check: for six elements, differences between mean shifts were 0.32 V off, where 0.25 was allowed and predicting no change gives 0.44. That supports a large change's direction, and not its size. The other quantities are unchecked. Measured with Ti alone, in other stacks: about +0.25 V for 1 nm of its oxide (Maeng et al., Applied Physics Letters 96, 082905, 2010). Measured with Y alone, in other stacks: −0.14 V for 0.1 nm of its oxide, and −0.22 V for 0.7 nm (Zheng et al., IEEE Transactions on Electron Devices, 2022).", "limits": "There is no silicon channel, gate metal or fixed charge, and the layer was put at the interface by hand. The potentials have no explicit long-range electrostatics. PET-MAD's energies favour large dipoles more than r²SCAN's do, so it probably exaggerates differences between layers. The slab's free faces can set its gap. The melt's height is fixed by an assumed volume for each oxide, which the added thickness mostly repeats.", "note": "This is one small glass. Its step scatters from glass to glass by 0.6 to 1.2 V, depending on the layer, so only the mean of many is a prediction. A state's shares are as the DFT code divides it among the atoms, and another division would give other shares.", "zero_of_the_shifts": "The blank only adds HfO₂ to HfO₂, which should shift nothing, yet its vacuum step lies 0.26 ± 0.05 V from that of the stack with no layer, for an unknown cause. So the zero of these shifts is unsure by about that much, and those from the blank were mostly more negative than the measured ones. This layer's mean shift is negative from the blank and positive from the stack with no layer, so the calculation doesn't show which way it moves a threshold.", "threshold_shift_of_all_cells_V": {"mean": -0.105, "standard_error": 0.063, "cells": 127, "mean_from_the_stack_with_no_layer": 0.158}, "r2SCAN": {"vacuum_step_hafnia_less_silica_eV": -2.532, "slab_gap_eV": 1.837, "highest_filled_state_shares": {"O": 0.95, "Si": 0.03, "Hf": 0.0, "Ti": 0.0, "Y": 0.01}, "lowest_empty_state_shares": {"O": 0.2, "Si": 0.0, "Hf": 0.04, "Ti": 0.76, "Y": 0.0}, "threshold_shift_V": 1.11, "largest_force_left_eV_per_angstrom": 0.081, "dopants": {"Ti": {"effective_coordination_number": 4.61, "oxygen_bond_angstrom": 1.898, "share_of_its_oxygens_on_Si": 0.32, "share_of_its_oxygens_on_Hf": 0.6}, "Y": {"effective_coordination_number": 4.33, "oxygen_bond_angstrom": 2.168, "share_of_its_oxygens_on_Si": 0.7, "share_of_its_oxygens_on_Hf": 0.2}}, "Si_O_Si_bridges": 40, "oxygens_on_one_Si": 16, "O_O_bonds": 0}, "structure_from_the_learned_potentials": {"cell_angstrom": [10.5, 10.5, 29.0], "elements": "O O Si O O O O O O Si Si O Si Si Si O O O Si O O O Si O O O Si Si O O Si O O O Si O Si O O Si O O O O O Si O Si O Si Si O O Si Si Si O O O O O Si O O O O Si Si O O O O Hf Hf O Hf O O Hf O Hf O O Hf Hf O Hf O Hf O O O O O O Hf O O O O O Hf O Hf O O Hf Hf O O Hf O O O O O O O O O Hf O O O O Hf O O Hf Hf Hf O O Hf O Hf Hf O O O O O Hf O O Ti O Y O O Ti Ti O Ti O O Y O O O O O O O O Ti Ti", "tags": "10000100011111010100010000011110100100011101110110011100100100010010101011121212111122212122221111112211112121212221212212112212111122222222112211111111111111111111111", "positions_angstrom": [[5.01, 4.164, 10.146], [2.27, 1.735, 8.412], [4.449, 5.534, 6.214], [8.019, 7.15, 5.222], [8.524, 3.012, 6.446], [0.531, 4.404, 10.478], [5.318, 6.712, 5.473], [0.569, 9.319, 8.662], [6.514, 10.289, 7.712], [3.176, 0.852, 9.494], [9.792, 7.299, 11.819], [5.976, 9.14, 9.935], [3.147, 4.153, 14.246], [2.034, 7.464, 12.05], [6.81, 8.898, 8.529], [7.181, 5.156, 14.014], [5.598, 1.404, 5.849], [8.349, 8.988, 9.126], [6.651, 0.181, 6.114], [6.735, 7.722, 7.419], [9.37, 0.597, 7.865], [1.747, 8.911, 11.531], [8.494, 4.187, 7.559], [1.124, 5.967, 8.337], [9.398, 8.479, 6.912], [2.342, 7.92, 7.19], [1.857, 1.486, 6.824], [9.821, 3.343, 10.179], [4.776, 0.994, 9.876], [4.861, 5.374, 18.04], [7.08, 6.284, 12.794], [7.057, 4.287, 8.259], [1.178, 8.014, 15.124], [2.818, 5.676, 6.12], [5.484, 4.293, 8.604], [9.867, 1.768, 10.656], [4.62, 2.615, 6.346], [8.17, 0.663, 5.677], [8.886, 5.684, 7.142], [5.717, 0.046, 10.813], [2.272, 6.383, 10.82], [9.982, 2.008, 13.133], [1.88, 10.378, 6.592], [4.877, 10.282, 12.22], [5.866, 5.755, 11.872], [0.96, 5.898, 9.951], [4.791, 5.529, 7.809], [2.464, 7.094, 14.811], [7.148, 0.79, 11.242], [1.972, 9.331, 7.825], [1.638, 6.504, 6.87], [8.482, 3.647, 11.118], [0.604, 6.851, 12.752], [5.192, 4.293, 11.747], [9.27, 1.555, 6.542], [6.573, 7.714, 5.8], [10.265, 6.976, 10.3], [0.367, 1.914, 6.265], [4.869, 4.063, 5.614], [4.106, 3.03, 19.092], [4.868, 2.918, 7.948], [9.285, 6.987, 6.26], [3.149, 9.836, 8.817], [6.217, 3.171, 12.376], [9.59, 3.572, 8.587], [6.321, 9.27, 5.327], [3.982, 0.364, 13.473], [9.541, 9.507, 8.168], [2.385, 1.196, 10.805], [3.066, 2.214, 6.027], [7.746, 1.753, 14.204], [0.346, 6.641, 5.869], [5.238, 3.442, 17.205], [8.367, 9.977, 19.559], [10.075, 0.648, 20.065], [3.102, 0.667, 22.241], [6.563, 0.407, 20.153], [8.352, 9.759, 21.762], [5.061, 9.63, 19.605], [6.6, 7.354, 23.776], [8.238, 5.543, 15.829], [6.597, 9.977, 15.795], [9.714, 4.372, 15.123], [2.975, 1.392, 18.446], [10.101, 5.915, 22.252], [3.098, 4.54, 23.726], [8.355, 3.25, 23.349], [2.341, 5.495, 14.687], [4.853, 8.502, 23.347], [6.527, 5.808, 20.151], [1.353, 7.031, 21.96], [4.85, 1.785, 21.956], [4.852, 7.033, 21.958], [3.1, 9.791, 23.709], [4.688, 7.755, 18.961], [8.303, 4.593, 19.576], [8.23, 5.806, 17.983], [1.93, 3.094, 14.419], [2.116, 8.065, 18.944], [10.099, 5.549, 20.156], [10.1, 7.353, 23.775], [3.102, 5.914, 22.253], [4.471, 4.032, 15.256], [10.25, 1.631, 18.078], [1.318, 0.228, 18.072], [6.946, 8.703, 18.939], [6.601, 5.917, 22.25], [1.037, 9.454, 19.668], [10.106, 2.1, 23.769], [1.466, 2.683, 18.856], [8.352, 8.504, 23.347], [8.562, 0.477, 17.766], [8.357, 4.509, 21.77], [1.356, 1.784, 21.95], [1.347, 9.756, 21.762], [9.808, 8.608, 19.496], [6.604, 9.796, 23.719], [1.649, 5.43, 17.856], [4.857, 9.757, 21.763], [10.106, 4.543, 23.727], [1.248, 4.57, 19.538], [3.102, 2.097, 23.776], [4.532, 10.437, 17.845], [9.281, 9.944, 15.095], [4.847, 4.507, 21.77], [4.851, 3.25, 23.351], [9.009, 7.189, 14.983], [6.602, 4.543, 23.721], [3.13, 6.715, 18.009], [6.303, 3.122, 14.407], [6.466, 6.892, 18.29], [3.213, 0.226, 20.103], [8.35, 7.034, 21.958], [10.104, 0.665, 22.243], [6.602, 2.103, 23.772], [1.352, 8.5, 23.347], [6.602, 0.668, 22.244], [3.104, 7.351, 23.778], [10.101, 9.794, 23.718], [8.353, 1.784, 21.956], [3.135, 5.472, 20.061], [9.508, 3.298, 18.824], [1.354, 3.249, 23.348], [1.352, 4.505, 21.767], [6.597, 6.958, 16.351], [8.309, 2.045, 11.978], [6.871, 4.126, 16.227], [0.897, 0.365, 11.911], [10.091, 1.862, 16.1], [4.17, 9.87, 14.828], [8.091, 0.578, 15.748], [0.096, 2.887, 14.627], [2.426, 0.546, 13.393], [4.956, 4.481, 19.829], [8.5, 6.375, 12.032], [6.672, 7.726, 13.31], [5.51, 8.145, 14.925], [3.856, 4.209, 12.738], [6.486, 3.596, 19.04], [4.853, 1.578, 14.218], [9.611, 8.794, 12.499], [6.301, 1.855, 16.385], [3.113, 7.477, 13.329], [3.765, 2.009, 16.711], [3.536, 7.318, 16.048], [4.968, 0.592, 16.063], [10.036, 8.418, 14.36]]}, "structure_after_r2SCAN": {"cell_angstrom": [10.5, 10.5, 29.0], "elements": "O O Si O O O O O O Si Si O Si Si Si O O O Si O O O Si O O O Si Si O O Si O O O Si O Si O O Si O O O O O Si O Si O Si Si O O Si Si Si O O O O O Si O O O O Si Si O O O O Hf Hf O Hf O O Hf O Hf O O Hf Hf O Hf O Hf O O O O O O Hf O O O O O Hf O Hf O O Hf Hf O O Hf O O O O O O O O O Hf O O O O Hf O O Hf Hf Hf O O Hf O Hf Hf O O O O O Hf O O Ti O Y O O Ti Ti O Ti O O Y O O O O O O O O Ti Ti", "tags": "10000100011111010100010000011110100100011101110110011100100100010010101011121212111122212122221111112211112121212221212212112212111122222222112211111111111111111111111", "positions_angstrom": [[4.895, 4.166, 10.088], [2.27, 1.735, 8.412], [4.449, 5.534, 6.214], [8.019, 7.15, 5.222], [8.524, 3.012, 6.446], [0.536, 4.356, 10.484], [5.318, 6.712, 5.473], [0.569, 9.319, 8.662], [6.514, 10.289, 7.712], [3.209, 0.858, 9.469], [9.818, 7.261, 11.738], [5.948, 9.073, 9.911], [3.148, 4.097, 14.147], [2.095, 7.391, 12.004], [6.81, 8.898, 8.529], [7.214, 5.073, 13.84], [5.598, 1.404, 5.849], [8.349, 8.999, 9.135], [6.651, 0.181, 6.114], [6.735, 7.722, 7.419], [9.37, 0.597, 7.865], [1.869, 8.84, 11.474], [8.494, 4.187, 7.559], [1.124, 5.967, 8.337], [9.398, 8.479, 6.912], [2.342, 7.92, 7.19], [1.857, 1.486, 6.824], [9.837, 3.292, 10.159], [4.817, 0.976, 9.829], [4.834, 5.192, 17.827], [7.124, 6.211, 12.636], [7.057, 4.287, 8.259], [1.228, 7.938, 15.084], [2.818, 5.676, 6.12], [5.484, 4.293, 8.604], [9.916, 1.693, 10.559], [4.62, 2.615, 6.346], [8.17, 0.663, 5.677], [8.886, 5.684, 7.142], [5.707, -0.017, 10.757], [2.307, 6.282, 10.812], [10.085, 1.836, 13.033], [1.88, 10.378, 6.592], [4.838, 10.163, 12.128], [5.876, 5.72, 11.743], [0.993, 5.836, 9.932], [4.791, 5.529, 7.809], [2.493, 6.998, 14.766], [7.146, 0.695, 11.196], [1.972, 9.331, 7.825], [1.638, 6.504, 6.87], [8.511, 3.52, 11.142], [0.627, 6.856, 12.717], [5.102, 4.303, 11.666], [9.27, 1.555, 6.542], [6.573, 7.714, 5.8], [10.331, 6.952, 10.245], [0.367, 1.914, 6.265], [4.869, 4.063, 5.614], [4.164, 2.802, 18.926], [4.868, 2.918, 7.948], [9.285, 6.987, 6.26], [3.149, 9.836, 8.817], [6.065, 3.136, 12.259], [9.59, 3.572, 8.587], [6.321, 9.27, 5.327], [3.949, 0.256, 13.366], [9.541, 9.507, 8.168], [2.465, 1.218, 10.81], [3.066, 2.214, 6.027], [7.784, 1.649, 13.948], [0.346, 6.641, 5.869], [5.324, 3.279, 17.015], [8.32, 9.824, 19.297], [10.023, 0.513, 19.84], [3.039, 0.484, 22.006], [6.514, 0.227, 19.93], [8.289, 9.576, 21.528], [5.02, 9.444, 19.383], [6.538, 7.171, 23.541], [8.265, 5.438, 15.63], [6.644, 9.838, 15.552], [9.73, 4.264, 14.901], [2.995, 1.221, 18.199], [10.039, 5.732, 22.018], [3.035, 4.358, 23.491], [8.292, 3.067, 23.114], [2.324, 5.404, 14.662], [4.79, 8.319, 23.112], [6.489, 5.627, 19.924], [1.29, 6.848, 21.725], [4.788, 1.603, 21.721], [4.79, 6.85, 21.723], [3.037, 9.608, 23.474], [4.675, 7.554, 18.804], [8.275, 4.446, 19.358], [8.213, 5.659, 17.778], [1.98, 2.992, 14.318], [2.125, 7.909, 18.822], [10.021, 5.458, 19.95], [10.038, 7.17, 23.54], [3.039, 5.731, 22.018], [4.512, 3.923, 15.087], [10.271, 1.497, 17.893], [1.3, 0.082, 17.828], [6.906, 8.553, 18.671], [6.538, 5.734, 22.015], [1.009, 9.318, 19.421], [10.043, 1.918, 23.534], [1.521, 2.533, 18.566], [8.289, 8.322, 23.112], [8.554, 0.367, 17.547], [8.294, 4.326, 21.535], [1.293, 1.602, 21.716], [1.285, 9.574, 21.527], [9.778, 8.486, 19.222], [6.541, 9.614, 23.484], [1.539, 5.315, 17.673], [4.794, 9.575, 21.528], [10.044, 4.36, 23.492], [1.101, 4.38, 19.29], [3.039, 1.914, 23.541], [4.537, 10.249, 17.628], [9.353, 9.876, 14.939], [4.785, 4.324, 21.535], [4.788, 3.067, 23.116], [9.072, 7.111, 14.855], [6.54, 4.361, 23.486], [3.09, 6.519, 17.891], [6.329, 3.013, 14.206], [6.434, 6.73, 18.058], [3.164, 0.06, 19.871], [8.288, 6.851, 21.723], [10.041, 0.483, 22.008], [6.539, 1.92, 23.537], [1.289, 8.318, 23.112], [6.539, 0.485, 22.009], [3.042, 7.168, 23.544], [10.038, 9.612, 23.483], [8.29, 1.602, 21.721], [3.087, 5.266, 19.822], [9.657, 3.225, 18.709], [1.292, 3.066, 23.114], [1.289, 4.322, 21.532], [6.586, 6.813, 16.129], [8.399, 1.866, 11.903], [6.93, 3.989, 16.029], [0.95, 0.273, 11.792], [10.066, 1.794, 15.949], [4.159, 9.743, 14.704], [8.118, 0.48, 15.551], [0.149, 2.783, 14.482], [2.391, 0.432, 13.358], [4.902, 4.306, 19.604], [8.558, 6.286, 11.903], [6.753, 7.664, 13.15], [5.508, 8.015, 14.708], [3.757, 4.274, 12.624], [6.518, 3.432, 18.804], [4.879, 1.439, 14.086], [9.625, 8.751, 12.392], [6.391, 1.707, 16.174], [3.166, 7.362, 13.292], [3.858, 1.871, 16.529], [3.578, 7.202, 15.981], [5.041, 0.434, 15.875], [10.119, 8.333, 14.247]]}, "run_times": ["melt and quench of 2 cells with the learned potential PET-MAD, 64 runs (167 atoms): 3,027 to 7,310 s each on 4 vCPUs (AMD EPYC, Intel Xeon).", "r²SCAN relaxation, 128 runs (167 atoms): 113 to 884 s each on 16 vCPUs (AMD EPYC, Intel Xeon).", "HSE06 single point, 4 runs (167 atoms): 478 to 940 s each on 16 vCPUs (AMD EPYC, Intel Xeon)."]}